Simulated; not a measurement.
{"material": "amorphous SiO₂/largely crystalline HfO₂ with an oxide layer of 50% Lu and 50% Yb", "family": "dipole layers between amorphous silica and largely crystalline hafnia", "design": {"dopant": "Lu", "codopant": "Yb", "share": 50}, "added_cations_1e14_per_cm2": {"Lu": 3.63, "Yb": 3.63}, "method": "Learned potentials made this structure. NEP89 quenched the two films, and PET-MAD relaxed them, and then, with every mass set to 25 u, melted the middle of the stack at 5000 K, held it at 3200 K for 4.5 ps, cooled it to 1400 K in 9 ps and then to 100 K, and relaxed it. r²SCAN in VASP at 420 eV (PAW, Γ point, dipole correction) then relaxed it for up to 12 steps, towards 0.12 eV/Å. Atoms tagged 0 stayed where the potentials put them, and those tagged 2 moved as one body. A threshold shift is the vacuum step of a blank, which is the same stack with a layer of HfO₂, less this stack's. The learned potential is poor for open 4f shells, so it melted Lu in place of Yb, and only the DFT relaxation tells the two apart. There Yb is trivalent, with its 4f electrons held in the core, so their levels are left out of the gap. Our DFT code has no PAW file of Eu, Gd or Yb with 4f in the core, so VASP calculated these cells. The undoped ones are our DFT code's.", "check_against_measurements": "This method missed its check: for six elements, differences between mean shifts were 0.32 V off, where 0.25 was allowed and predicting no change gives 0.44. That supports a large change's direction, and not its size. The other quantities are unchecked. No measured shift was compared for Lu. No measured shift was compared for Yb.", "limits": "There is no silicon channel, gate metal or fixed charge, and the layer was put at the interface by hand. The potentials have no explicit long-range electrostatics. PET-MAD's energies favour large dipoles more than r²SCAN's do, so it probably exaggerates differences between layers. The slab's free faces can set its gap. The melt's height is fixed by an assumed volume for each oxide, which the added thickness mostly repeats.", "note": "This is one small glass. Its step scatters from glass to glass by 0.6 to 1.2 V, depending on the layer, so only the mean of many is a prediction. A state's shares are of its weight inside VASP's PAW spheres, and another division would give other shares.", "zero_of_the_shifts": "The blank only adds HfO₂ to HfO₂, which should shift nothing, yet its vacuum step lies 0.26 ± 0.05 V from that of the stack with no layer, for an unknown cause. So the zero of these shifts is unsure by about that much, and those from the blank were mostly more negative than the measured ones.", "threshold_shift_of_all_cells_V": {"mean": -0.288, "standard_error": 0.083, "cells": 128, "mean_from_the_stack_with_no_layer": -0.023}, "r2SCAN": {"vacuum_step_hafnia_less_silica_eV": -0.242, "slab_gap_eV": 4.324, "highest_filled_state_shares": {"O": 0.92, "Si": 0.0, "Hf": 0.05, "Yb": 0.02, "Lu": 0.0}, "lowest_empty_state_shares": {"O": 0.49, "Si": 0.25, "Hf": 0.12, "Yb": 0.06, "Lu": 0.08}, "threshold_shift_V": -1.398, "largest_force_left_eV_per_angstrom": 0.226, "dopants": {"Lu": {"effective_coordination_number": 4.62, "oxygen_bond_angstrom": 2.155, "share_of_its_oxygens_on_Si": 0.44, "share_of_its_oxygens_on_Hf": 0.61}, "Yb": {"effective_coordination_number": 5.65, "oxygen_bond_angstrom": 2.196, "share_of_its_oxygens_on_Si": 0.38, "share_of_its_oxygens_on_Hf": 0.76}}, "Si_O_Si_bridges": 41, "oxygens_on_one_Si": 14, "O_O_bonds": 0}, "HSE06_on_that_structure": {"slab_gap_eV": 5.278}, "structure_from_the_learned_potentials": {"cell_angstrom": [10.5, 10.5, 29.0], "elements": "O O Si O Si O Si O O O O Si O Si O O Si O O O O O O Si O O O O Si O O O Si Si Si O O Si O O Si O Si O O Si Si O O Si O Si Si O Si Si O O O O O O O O O O O Si O O Si Si O O Hf Hf O O O Hf Hf O O O O Hf Hf O Hf O Hf Hf O O O O O O O Hf Hf O O O O O O O O O Hf Hf O O O Hf Hf O O Hf O Hf O O O O Hf O Hf Hf O Hf Hf O O O O O Hf O Hf O O O O Yb O O Yb O O O O Lu Lu Lu O O O Lu O O Yb Yb", "tags": "00001100111011010101000000110000100001011011001110101111010001100100101011122122111212212221211121221111211112211212122221222111222112221212122111111111111111111111", "positions_angstrom": [[2.664, 7.051, 7.612], [5.564, 3.476, 8.083], [6.219, 0.589, 7.113], [2.446, 10.055, 9.023], [3.078, 3.76, 13.9], [5.916, 0.382, 12.926], [6.163, 3.412, 6.583], [1.375, 8.033, 5.579], [7.248, 8.574, 12.773], [5.263, 8.932, 11.157], [9.657, 6.927, 12.597], [8.824, 4.387, 7.401], [5.316, 6.494, 12.311], [8.539, 3.097, 11.659], [7.292, 1.156, 8.225], [3.229, 5.329, 14.094], [5.41, 6.345, 6.089], [3.976, 7.048, 9.996], [6.736, 7.254, 5.78], [8.2, 2.154, 10.415], [0.376, 8.959, 7.83], [8.032, 5.595, 8.081], [9.531, 3.603, 8.641], [0.558, 3.048, 8.663], [3.46, 4.846, 8.662], [6.916, 9.828, 6.379], [9.683, 0.061, 9.54], [2.554, 3.201, 15.346], [0.179, 8.973, 6.232], [4.008, 6.889, 5.395], [3.392, 2.081, 8.683], [5.607, 4.732, 5.765], [0.892, 3.587, 11.602], [7.649, 8.38, 6.571], [3.836, 6.4, 8.539], [9.908, 4.815, 6.26], [5.872, 1.86, 6.116], [2.361, 1.609, 15.743], [5.21, 6.528, 7.688], [7.519, 10.182, 10.737], [10.09, 0.643, 14.57], [7.77, 8.082, 8.181], [5.269, 7.339, 10.914], [9.151, 6.901, 10.109], [9.162, 8.438, 5.933], [3.307, 0.58, 8.061], [7.837, 6.795, 9.124], [1.188, 6.917, 15.829], [0.51, 5.144, 11.277], [0.934, 4.253, 6.155], [8.428, 4.719, 11.311], [4.21, 3.451, 8.947], [8.175, 0.75, 9.603], [6.508, 2.983, 16.065], [0.785, 9.666, 9.232], [6.422, 9.741, 11.971], [0.987, 2.714, 5.533], [4.737, 3.578, 10.491], [1.383, 4.032, 7.684], [1.86, 5.415, 5.521], [4.829, 0.07, 7.809], [1.155, 2.911, 10.147], [9.909, 10.268, 13.233], [2.594, 0.757, 6.606], [7.766, 3.491, 6.601], [1.102, 1.183, 14.812], [0.278, 0.039, 5.726], [2.464, 6.873, 5.992], [0.712, 8.863, 10.588], [0.528, 1.597, 7.915], [9.581, 5.906, 11.347], [1.073, 1.298, 6.385], [3.664, 0.76, 15.407], [10.049, 2.875, 12.198], [5.889, 3.563, 17.981], [2.307, 8.657, 23.184], [0.836, 8.66, 21.79], [9.845, 1.714, 17.906], [8.807, 8.668, 21.583], [2.309, 1.655, 23.183], [7.999, 3.517, 14.79], [9.895, 10.334, 19.924], [5.178, 7.083, 15.608], [1.161, 10.408, 23.605], [9.59, 8.617, 17.814], [2.308, 5.153, 23.181], [10.224, 3.406, 22.068], [9.564, 4.573, 15.077], [7.561, 5.158, 23.168], [3.606, 6.906, 23.554], [4.971, 6.907, 22.078], [3.39, 1.675, 19.452], [3.604, 10.406, 23.559], [8.167, 7.568, 15.175], [9.857, 6.967, 19.923], [9.907, 10.146, 15.869], [8.808, 1.657, 21.586], [4.704, 6.795, 19.916], [0.839, 5.156, 21.785], [4.968, 10.407, 22.081], [3.24, 5.142, 19.445], [4.578, 8.602, 18.02], [4.71, 10.406, 19.926], [7.43, 3.179, 19.199], [3.553, 8.661, 21.598], [4.743, 3.496, 19.83], [7.078, 5.262, 17.864], [2.2, 3.313, 19.556], [7.428, 0.075, 19.187], [6.083, 8.658, 21.785], [4.972, 3.406, 22.078], [8.547, 5.15, 19.407], [9.898, 3.439, 19.955], [6.085, 1.655, 21.791], [2.186, 0.081, 19.58], [10.226, 6.908, 22.067], [3.132, 8.696, 19.467], [8.858, 6.91, 23.536], [6.415, 10.405, 23.603], [7.56, 8.659, 23.17], [8.811, 5.159, 21.583], [8.232, 9.175, 16.311], [1.161, 3.407, 23.605], [8.856, 10.41, 23.546], [3.557, 1.654, 21.597], [2.184, 6.876, 19.722], [8.521, 8.581, 19.532], [7.346, 6.893, 19.744], [7.562, 1.656, 23.174], [10.223, 10.41, 22.071], [3.605, 3.403, 23.554], [5.871, 6.867, 18.282], [8.74, 1.648, 19.506], [6.085, 5.158, 21.784], [6.416, 3.411, 23.599], [1.163, 6.905, 23.599], [4.897, 1.645, 17.952], [8.856, 3.409, 23.539], [6.407, 7.023, 14.114], [3.557, 5.153, 21.598], [5.757, 10.266, 18.113], [0.839, 1.658, 21.789], [6.417, 6.909, 23.598], [9.824, 5.178, 17.936], [1.873, 8.691, 17.908], [0.7, 6.906, 18.082], [6.642, 10.434, 16.17], [4.536, 3.078, 13.606], [5.517, 1.298, 14.762], [4.556, 5.225, 17.761], [2.086, 3.413, 12.636], [8.94, 1.771, 14.72], [6.906, 5.157, 14.013], [3.173, 6.145, 16.005], [9.434, 9.039, 11.687], [0.645, 3.472, 18.073], [6.576, 6.758, 10.112], [7.084, 8.501, 17.866], [2.047, 5.186, 17.729], [10.033, 6.502, 14.72], [7.402, 2.95, 12.799], [2.002, 1.619, 17.345], [0.617, 10.387, 18.018], [5.636, 4.247, 12.224]]}, "structure_after_r2SCAN": {"cell_angstrom": [10.5, 10.5, 29.0], "elements": "O O Si O Si O Si O O O O Si O Si O O Si O O O O O O Si O O O O Si O O O Si Si Si O O Si O O Si O Si O O Si Si O O Si O Si Si O Si Si O O O O O O O O O O O Si O O Si Si O O Hf Hf O O O Hf Hf O O O O Hf Hf O Hf O Hf Hf O O O O O O O Hf Hf O O O O O O O O O Hf Hf O O O Hf Hf O O Hf O Hf O O O O Hf O Hf Hf O Hf Hf O O O O O Hf O Hf O O O O Yb O O Yb O O O O Lu Lu Lu O O O Lu O O Yb Yb", "tags": "00001100111011010101000000110000100001011011001110101111010001100100101011122122111212212221211121221111211112211212122221222111222112221212122111111111111111111111", "positions_angstrom": [[2.664, 7.051, 7.612], [5.564, 3.476, 8.083], [6.219, 0.589, 7.113], [2.446, 10.055, 9.023], [3.058, 3.84, 13.822], [5.868, 0.445, 12.763], [6.163, 3.412, 6.583], [1.375, 8.033, 5.579], [7.18, 8.599, 12.7], [5.263, 8.984, 11.007], [9.588, 6.921, 12.56], [8.824, 4.387, 7.401], [5.246, 6.582, 12.277], [8.497, 3.116, 11.613], [7.292, 1.156, 8.225], [3.239, 5.406, 14.02], [5.41, 6.345, 6.089], [3.928, 7.064, 9.985], [6.736, 7.254, 5.78], [8.201, 2.148, 10.384], [0.376, 8.959, 7.83], [8.032, 5.595, 8.081], [9.531, 3.603, 8.641], [0.558, 3.048, 8.663], [3.46, 4.846, 8.662], [6.916, 9.828, 6.379], [9.712, 0.075, 9.508], [2.513, 3.255, 15.238], [0.179, 8.973, 6.232], [4.008, 6.889, 5.395], [3.392, 2.081, 8.683], [5.607, 4.732, 5.765], [0.852, 3.611, 11.566], [7.649, 8.38, 6.571], [3.836, 6.4, 8.539], [9.908, 4.815, 6.26], [5.872, 1.86, 6.116], [2.22, 1.655, 15.544], [5.21, 6.528, 7.688], [7.55, 10.165, 10.677], [9.966, 0.708, 14.37], [7.77, 8.082, 8.181], [5.237, 7.384, 10.864], [9.119, 6.926, 10.086], [9.162, 8.438, 5.933], [3.307, 0.58, 8.061], [7.806, 6.793, 9.114], [0.995, 6.929, 15.607], [0.471, 5.159, 11.2], [0.934, 4.253, 6.155], [8.39, 4.732, 11.233], [4.21, 3.451, 8.947], [8.203, 0.748, 9.576], [6.334, 2.982, 15.863], [0.787, 9.663, 9.234], [6.403, 9.776, 11.868], [0.987, 2.714, 5.533], [4.738, 3.595, 10.478], [1.383, 4.032, 7.684], [1.86, 5.415, 5.521], [4.829, 0.07, 7.809], [1.15, 2.902, 10.139], [9.826, 10.386, 12.997], [2.594, 0.757, 6.606], [7.766, 3.491, 6.601], [0.94, 1.344, 14.594], [0.278, 0.039, 5.726], [2.464, 6.873, 5.992], [0.693, 8.845, 10.578], [0.528, 1.597, 7.915], [9.545, 5.912, 11.305], [1.073, 1.298, 6.385], [3.492, 0.774, 15.17], [10.004, 2.916, 12.164], [5.646, 3.602, 17.729], [2.05, 8.701, 22.86], [0.579, 8.704, 21.467], [9.631, 1.767, 17.604], [8.55, 8.712, 21.26], [2.052, 1.699, 22.86], [7.883, 3.522, 14.698], [9.656, 10.399, 19.626], [5.129, 7.1, 15.588], [0.904, 10.452, 23.281], [9.387, 8.676, 17.566], [2.051, 5.197, 22.858], [9.967, 3.45, 21.744], [9.512, 4.482, 14.949], [7.304, 5.202, 22.844], [3.349, 6.949, 23.23], [4.714, 6.951, 21.754], [3.137, 1.716, 19.147], [3.348, 10.45, 23.235], [8.026, 7.639, 15.058], [9.607, 7.014, 19.629], [9.81, 10.157, 15.623], [8.55, 1.701, 21.262], [4.473, 6.848, 19.583], [0.582, 5.199, 21.461], [4.712, 10.451, 21.757], [3.012, 5.183, 19.161], [4.357, 8.664, 17.715], [4.485, 10.449, 19.616], [7.2, 3.225, 18.91], [3.296, 8.705, 21.274], [4.503, 3.531, 19.537], [6.843, 5.283, 17.563], [1.972, 3.35, 19.25], [7.21, 0.144, 18.864], [5.826, 8.702, 21.461], [4.715, 3.45, 21.754], [8.296, 5.191, 19.096], [9.663, 3.489, 19.635], [5.828, 1.699, 21.468], [1.974, 0.104, 19.308], [9.969, 6.951, 21.743], [2.929, 8.728, 19.171], [8.601, 6.954, 23.212], [6.158, 10.449, 23.279], [7.303, 8.702, 22.846], [8.554, 5.203, 21.259], [8.075, 9.291, 16.102], [0.904, 3.451, 23.281], [8.599, 10.454, 23.223], [3.3, 1.698, 21.274], [1.961, 6.916, 19.451], [8.27, 8.618, 19.244], [7.118, 6.929, 19.398], [7.306, 1.7, 22.85], [9.966, 10.454, 21.747], [3.348, 3.446, 23.23], [5.648, 6.92, 17.924], [8.512, 1.698, 19.201], [5.828, 5.202, 21.46], [6.159, 3.454, 23.275], [0.906, 6.948, 23.276], [4.663, 1.693, 17.66], [8.599, 3.453, 23.215], [6.31, 7.066, 14.055], [3.3, 5.197, 21.274], [5.525, 10.318, 17.823], [0.582, 1.702, 21.465], [6.16, 6.953, 23.274], [9.59, 5.239, 17.634], [1.66, 8.713, 17.629], [0.477, 6.95, 17.866], [6.454, 10.482, 15.912], [4.494, 3.143, 13.498], [5.366, 1.34, 14.583], [4.32, 5.252, 17.481], [2.049, 3.498, 12.589], [8.753, 1.761, 14.561], [6.9, 5.238, 13.924], [2.976, 6.271, 15.875], [9.402, 9.0, 11.616], [0.41, 3.529, 17.8], [6.53, 6.728, 10.085], [6.866, 8.577, 17.592], [1.81, 5.235, 17.47], [9.801, 6.449, 14.661], [7.326, 3.004, 12.718], [1.812, 1.638, 17.128], [0.41, 10.424, 17.772], [5.617, 4.333, 12.171]]}, "run_times": ["melt and quench of 2 cells with the learned potential PET-MAD, 64 runs (164 atoms): 2,031 to 5,452 s each on 4 vCPUs (AMD EPYC, Intel Xeon).", "r²SCAN relaxation in VASP, 128 runs (164 atoms): 2,058 to 8,592 s each on 16 vCPUs (AMD EPYC, Intel Xeon).", "HSE06 single point in VASP, 4 runs (164 atoms): 1,301 to 2,022 s each on 16 vCPUs (AMD EPYC, Intel Xeon)."]}